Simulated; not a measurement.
{"formula": "LaAu2Ge2", "space_group": "I4/mmm", "property": "relaxed structure and ground state", "method": {"name": "PBE0", "program": "dft", "in_general": "The crystal is relaxed with density functional theory in a plane-wave PAW code, using PBE0, a hybrid functional with a quarter of exact exchange, with spin. DFT starts from a learned potential's guess (PET-MAD or PET-OMat) where that lies near the starting structure, and from the starting structure too where the guess goes far. A few collinear magnetic orders are tried wherever a moment survives, and the relaxation keeps the starting symmetry unless such an order lowers it. All this is at 0 K, for perfectly ordered crystals, without zero-point energy, spin–orbit coupling, a Hubbard U or long-range dispersion forces. Here r²SCAN relaxes each crystal first and searches its magnetic orders. PBE0 then relaxes it again on a coarser k-mesh, and its energy is corrected to the usual mesh by the change that r²SCAN shows between the two. In HSE06, where we tested it, that leaves an error of about 2 meV per atom in an insulator, and up to 20 in a metal. Where both functionals give a crystal no moments and a gap of over 0.15 eV, and r²SCAN shows that the coarser mesh displaces its structure, that is corrected in the same way."}, "notes": ["PBE0 began from r²SCAN's result, and ran on a coarser k-mesh. Its energy is corrected to the usual mesh by the change that r²SCAN shows between the two, which in a metal leaves it uncertain by 5 to 20 meV per atom."], "values": {"volume_Å3_per_atom": 20.89, "density_g_per_cm3": 10.78, "formation_energy_eV_per_atom": -0.665, "band_gap_eV": 0.0, "magnetic_order": "none"}, "structure": {"cell": {"a": 4.472, "c": 10.449}, "sites": [["La", "2a", 0, 0, 0], ["Au", "4d", 0, 0.5, 0.25], ["Ge", "4e", 0, 0, 0.3817]], "relaxed_in": "PBE0", "starting_structure": "a calculated one from the Alexandria database", "before_relaxation": {"space_group": "I4/mmm", "cell": {"a": 4.516, "c": 10.514}, "sites": [["La", "2a", 0, 0, 0], ["Au", "4d", 0, 0.5, 0.25], ["Ge", "4e", 0, 0, 0.3815]]}}, "notes_on_the_results": {"notes": ["Relaxed LaAu₂Ge₂: space group I4/mmm, 5 atoms in the primitive cell, 20.89 Å³ per atom, 10.78 g/cm³", "Neighbours: La has 8 Ge at 3.39 Å and 8 Au at 3.44 Å [2 more Ge at 3.99 Å]. Au has 4 Ge at 2.63 Å, 4 Au at 3.16 Å and 4 La at 3.44 Å. Ge has 1 Ge at 2.47 Å, 4 Au at 2.63 Å and 4 La at 3.39 Å [1 more La at 3.99 Å].", "Formation energy: −0.665 eV per atom, from double hcp La (space group P6_3/mmc), fcc Au (space group Fm-3m) and Ge (space group Fd-3m).", "Magnetism: no moments. No lower state with moments came from a search in r²SCAN.", "r²SCAN had relaxed the crystal to 20.96 Å³ per atom.", "Band gap (PBE0): none, so it is a metal."]}, "run_times": {"this_calculation": ["The learned potential PET-MAD, first guess at the structure, which DFT may not use (5 atoms): 12 s on 4 vCPUs (Intel Xeon).", "r²SCAN single point, 7 runs (5 atoms): from 4 s (147 k-points) to 8 s (864 k-points) on 4 vCPUs (AMD EPYC), summing to 42 s.", "r²SCAN relaxation (5 atoms, 400 k-points, 5 steps): 10 s on 4 vCPUs (AMD EPYC).", "PBE0 relaxation (5 atoms, 147 k-points, 4 steps): 40 min on 16 vCPUs (AMD EPYC).", "Together these used 11 vCPU-hours."]}}